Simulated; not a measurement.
{"compound": "Al(PEt3)Cl3", "formula": "C6H15AlCl3P", "g_per_mol": 251.5, "ligands_with_charges_guessed_from_their_bond_lengths": {"PEt3": "CCP(CC)CC, bound by 1 P in the start", "Cl": "[Cl-], bound by 1 Cl in the start"}, "crystal": "This packing is hypothetical. The start is the measured structure of Ga(PEt3)Cl3 (at 143 K, Stefan Nogai and Hubert Schmidbaur, 2002, doi:10.1021/ic0203015; COD 4318452), with its Ga replaced by Al. A real crystal of the compound, if there is one, may pack or join in another way, which would probably make it less volatile. As it's used here, it's in P2_1/c and is made of molecules, with 4 C6H15AlCl3P in a primitive cell.", "method": "Plane-wave PAW DFT in VASP 6.6.1, at 520 eV, without spin–orbit coupling. rev-vdW-DF2 relaxed the crystal, with its cell and in its starting symmetry unless a mode at Γ proved clearly unstable, and the free molecule. r²SCAN-D4, r²SCAN+rVV10 and, in all but the dearest crystals, PBE0-D4 are single points on those structures. The compound is taken to stay this crystal and to evaporate whole: melting, other crystal forms, the loss of a ligand and decomposition weren't calculated, so a value doesn't show that it can be sublimed. Each molecule is in a cube that keeps it over 9 Å from its images, with a dipole correction. The crystal's k-mesh is 2×2×2 for its energies, in a primitive cell of 7.3×12.8×13.2 Å, and repeats over at least 10.5 Å for its relaxation. PBE0's exact exchange is cut off at 7 Å in both phases. No larger or smaller molecule was tried in the vapour. Its vibrations weren't calculated, so it has no vapour pressure, and the crystal's stability is untested.", "known_errors": ["In a check against measurements, rev-vdW-DF2 met our marks for enthalpies and temperatures, but missed our mark for changes between like compounds. They're mostly halides, carbonyls, cyclopentadienyls and β-diketonates, with no amide or alkoxide. Some vibrations, single points and gases' shapes were redone after its first scores.", "On 69 measured crystals the enthalpy's mean error was 13% in rev-vdW-DF2, 13% in r²SCAN-D4, 19% in r²SCAN+rVV10 and 11% in PBE0-D4, with biases of +8%, +3%, +17% and +3%. Part of that is the measurements', as two of one compound differ by 13% on average, in the 39 that have several. In rev-vdW-DF2 the change between 92 like pairs was off by 14 kJ/mol (81% of its mean size), with the right sign in 40 of the 53 changes of 10 kJ/mol or more.", "On 29, the kelvins at which a measured pressure is reached were off by 8%, 12%, 8% and 12%, in that order of methods, and the pressures by a mean 1.0, 1.6, 1.0 and 1.7 powers of ten. For the 16 metal-organics, hypothetical packings included, log10 of the calculated pressure over the measured one averaged +1.2, +1.9, +0.1 and +2.4, and 9 M(acac)3's entropies of sublimation were 12 to 20% too high, which r²SCAN+rVV10's high enthalpies offset.", "Hypothetical packings were off by 24% in 25 enthalpies and 15% in 6 temperatures, in rev-vdW-DF2. The worst temperature, ZrBr4's, was off by -44%.", "A second DFT program, our DFT code, repeated 44 early crystals' static energies on the same structures. It differed by a mean 1.5% in r²SCAN+rVV10, but was always lower in rev-vdW-DF2: by 4 to 7% for compounds with carbon, and by up to 18% for halides.", "In small crystals, 680 eV (six tested) or finer grids (five) moved the static energies by 0.6% at most. Another 3 Å on the least vacuum and the mesh's least repeat (eleven) moved them by up to 0.3%, or 2% in SbI3. A larger cell for the vibrations moved six crystals' entropies by up to 1.6%, and their lowest optical modes by up to 7%, but in 39 whose first cell had forces of over 0.04 eV/Å it moved the entropy by up to 6%, and in 17 of those a low mode by 10 to 58%. ", "For a random 30 early molecules of over 35 atoms, a longer search of the gas's shapes, from another seed, gained at most 0.6 kJ/mol (0.3% of the static energy). "], "spin": {"net_unpaired_electrons": "0", "about": "No other spin of the crystal's own molecule was calculated."}, "sublimation": [{"change": "Al(PEt3)Cl3, crystal → Al(PEt3)Cl3, gas", "static_energy_kJ_per_mol": {"rev-vdW-DF2": 113.9, "r²SCAN-D4": 102.6, "r²SCAN+rVV10": 112.5, "PBE0-D4": 105.8, "range": "11.3 kJ/mol, 10% of their mean size"}, "enthalpy_at_298_K_kJ_per_mol_guessed_as_2RT_less": {"rev-vdW-DF2": 108.9, "r²SCAN-D4": 97.6, "r²SCAN+rVV10": 107.6, "PBE0-D4": 100.8, "range": "11.3 kJ/mol, 11% of their mean size"}}], "parts_of_the_first_static_energy_kJ_per_mol": {"parting_the_rigid_molecules_in_rev-vdW-DF2": 119.9, "their_relaxing_in_the_gas_in_rev-vdW-DF2": -6.1, "the_D4_term_of_r²SCAN-D4": 49.8, "the_D4_term_of_PBE0-D4": 85.6}, "in_rev-vdW-DF2": {"mean_bonds_Å": {"relaxed_crystal": {"Al–Cl": 2.151, "Al–P": 2.399}, "gas": {"Al–Cl": 2.134, "Al–P": 2.421}}, "crystal": {"density_g_per_cm3": 1.361, "short_contacts_between_molecules_Å": {"Cl···H": 2.69, "C···H": 2.85, "C···C": 3.43, "Al···C": 4.26}, "space_group": "P2_1/c", "hall_symbol": "-P 2ybc", "cell_Å_and_degrees": [7.273, 12.757, 14.955, 90.0, 117.819, 90.0], "fractional_sites": "Cl 0.9734 0.3535 0.3470; Cl 0.9260 0.2065 0.1321; Cl 0.4947 0.3485 0.1153; P 0.6639 0.1163 0.2768; Al 0.7730 0.2648 0.2151; C 0.4093 0.0355 0.0828; C 0.4892 0.2453 0.3685; C 0.0730 0.0441 0.3907; C 0.4146 0.0630 0.1835; C 0.6299 0.1497 0.3871; C 0.8542 0.0100 0.3129; H 0.2604 0.9978 0.0320; H 0.5346 0.9809 0.0927; H 0.4247 0.1063 0.0447; H 0.4661 0.2594 0.4352; H 0.3350 0.2346 0.3029; H 0.5605 0.3161 0.3557; H 0.1822 0.9780 0.4092; H 0.1318 0.1083 0.3617; H 0.0778 0.0714 0.4616; H 0.2953 0.1221 0.1723; H 0.3824 0.9939 0.2184; H 0.5664 0.0795 0.4064; H 0.7852 0.1651 0.4508; H 0.8548 0.9831 0.2429; H 0.7965 0.9443 0.3409"}, "gas": {"Al(PEt3)Cl3": {"search": "The learned potential OrbMol-v2 relaxed 24 shaken starts, with any groups turned, and no other isomer tried. DFT relaxed the shape that it has in the crystal's start, and the potential's lowest. They ended within 0.3 kJ/mol.", "ligand_atoms_at_bonding_distance": "Al has 3 Cl and 1 P", "dipole_D": 7.8, "structure_Å": "Cl 1.668 1.849 0.804; Cl 1.896 -0.814 -1.608; Cl -0.705 1.658 -1.897; P -0.790 -0.744 0.746; Al 0.662 0.624 -0.625; C -2.210 1.420 1.859; C 1.292 -1.928 2.229; C -1.920 -2.165 -1.408; C -1.434 0.146 2.214; C 0.044 -2.242 1.398; C -2.266 -1.349 -0.158; H -2.534 1.930 2.778; H -3.109 1.201 1.265; H -1.585 2.120 1.286; H 1.771 -2.862 2.556; H 1.051 -1.345 3.130; H 2.028 -1.358 1.643; H -2.842 -2.463 -1.929; H -1.310 -1.578 -2.110; H -1.366 -3.082 -1.160; H -0.557 0.398 2.831; H -2.057 -0.558 2.794; H -0.696 -2.817 1.981; H 0.318 -2.848 0.520; H -2.843 -0.453 -0.439; H -2.883 -1.933 0.548"}}}, "run_times": ["r²SCAN single point on a molecule, to choose its spin, in VASP (26 atoms): 47 s on 16 vCPUs (AMD EPYC).", "rev-vdW-DF2 relaxation of a crystal and its cell in VASP (104 atoms): 285 s on 16 vCPUs (AMD EPYC).", "single points on a crystal, up to r²SCAN+rVV10, in VASP (104 atoms): 619 s on 16 vCPUs (AMD EPYC).", "single points on a crystal, up to PBE0, in VASP (104 atoms): 3,287 s on 16 vCPUs (AMD EPYC).", "rev-vdW-DF2 single point on a molecule in its crystal's shape, in VASP (26 atoms): 66 s on 16 vCPUs (AMD EPYC).", "a search of a molecule's shapes, with the learned potential OrbMol-v2 (26 atoms): 71 s on 8 vCPUs (AMD EPYC).", "rev-vdW-DF2 relaxation of a molecule in VASP, 2 runs (26 atoms): 171 to 214 s each on 16 vCPUs (AMD EPYC).", "single points on a molecule, up to r²SCAN+rVV10, in VASP (26 atoms): 316 s on 16 vCPUs (AMD EPYC).", "single points on a molecule, up to PBE0, in VASP (26 atoms): 115 s on 16 vCPUs (Intel Xeon)."]}